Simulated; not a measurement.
{"formula": "Ba2GeSbSe5", "space_group": "Cmc2_1", "property": "orbital make-up of the electronic states", "method": {"name": "r²SCAN+rVV10, with Löwdin's projections of the states", "program": "our DFT code", "known_error": "In our tests on 61 crystals, our DFT code and VASP agreed within 0.05 eV on a centre and 1 point on a share nine times in ten, but another choice of orbitals often changes a share by 10 to 60% of itself, and typically moves a centre by 0.1 eV, or by 0.3 for an early metal's d and 0.7 for a metal's p."}, "notes": ["Our DFT code projects the states on free atoms' orbitals, made orthogonal by Löwdin's method, and our own script averages over energy, so counts and shares are approximate.", "A shell's centre is the mean energy of the middle 80% of its filled states, over all its element's atoms, and its marks are the means around their 10% and 90% points. Its count includes its share of the bonds, so a formally empty shell has one too.", "Energies are from the Fermi level, and states are counted down to −17 eV. A shell may have gaps between its marks, so its centre is a mean and needn't be a level. Weight in a distant band can pull a mark far out, and the centre too.", "Densities of states are of both spins, and are converged to about 5%, except beside narrow peaks and in dips. Those at the Fermi level are averaged over about 0.1 eV, so beside a steep edge they take in its tail.", "The rest of the states lies in shells that aren't named, such as most elements' outer s, or in no orbital, as between the atoms. Most metals' empty p shells aren't projected on, so their neighbours' counts and shares take in part of that weight.", "The empty d shell of Ba is projected on for the shares, and not for the counts.", "The d shell of Ba is wide enough to take in part of the neighbours' states, so its weight at the Fermi level can be too high.", "These states are calculated without spin–orbit coupling, which would split Ba 5p, Sb 5p and Se 4p."], "values": {"filled_shells": {"Ba 5p": {"electrons_per_atom": 6.0, "centre_eV": -13.69, "lower_mark_eV": -14.5, "upper_mark_eV": -12.9}, "Ge 4s": {"electrons_per_atom": 1.5, "centre_eV": -9.0, "lower_mark_eV": -14.8, "upper_mark_eV": -2.0}, "Ge 4p": {"electrons_per_atom": 2.2, "centre_eV": null, "lower_mark_eV": null, "upper_mark_eV": -2.1}, "Sb 5s": {"electrons_per_atom": 1.9, "centre_eV": -9.26, "lower_mark_eV": -13.5, "upper_mark_eV": -2.0}, "Sb 5p": {"electrons_per_atom": 2.4, "centre_eV": null, "lower_mark_eV": null, "upper_mark_eV": -3.0}, "Se 4p": {"electrons_per_atom": 4.8, "centre_eV": -3.18, "lower_mark_eV": -5.9, "upper_mark_eV": -1.9}}, "states_at_the_fermi_level_per_eV_per_atom": 0.075, "mean_states_per_eV_per_atom_in_ranges_from_the_fermi_level": {"−1.5 to 0 eV": 0.12, "−0.3 to 0 eV": 0.046, "0 to 0.3 eV": 0.17, "0 to 1.5 eV": 0.25}, "shares_at_the_fermi_level_percent": {"Se 4p": 38, "Sb 5p": 22, "Ge 4s": 15, "Ge 4p": 9, "Ba 5d": 7, "Sb 5s": 1, "the rest": 10}, "states_at_the_fermi_level_per_eV_per_atom_of_its_element": {"Ba 5d": 0.022, "Ge 4s": 0.098, "Ge 4p": 0.058, "Sb 5s": 0.005, "Sb 5p": 0.15, "Se 4p": 0.051}}, "structure": {"cell": {"a": 4.519, "b": 18.369, "c": 12.789}, "sites": [["Ba", "4a", 0, 0.1155, 0], ["Ba", "4a", 0, 0.126, 0.3663], ["Ge", "4a", 0, 0.4493, 0.2573], ["Sb", "4a", 0, 0.2066, 0.6594], ["Se", "4a", 0, 0.0282, 0.6827], ["Se", "4a", 0, 0.292, 0.0196], ["Se", "4a", 0, 0.3194, 0.3152], ["Se", "4a", 0, 0.3474, 0.6823], ["Se", "4a", 0, 0.4956, 0.9276]], "relaxed_in": "r²SCAN+rVV10", "starting_structure": "a calculated one from the Alexandria database"}, "ground_state": {"method": "r²SCAN+rVV10", "program": "our DFT code", "energy_above_hull_meV_per_atom": 36, "magnetic_order": "none"}, "notes_on_the_results": {"notes": ["Part of Ge 4p lies far down, among the s bands, which pull its lower mark down to −13.9 eV, and can pull its centre too, which comes out at −5.90 eV, so neither is given as a value.", "Part of Sb 5p lies far down, among the s bands, which pull its lower mark down to −11.2 eV, and can pull its centre too, which comes out at −4.94 eV, so neither is given as a value.", "Within 1.5 eV of the Fermi level the density of states, per eV and atom and averaged over about 0.1 eV, is highest (0.65) at +1.40 eV. Within 1.5 eV of the Fermi level it is lowest (0.046) at −0.20 eV."]}, "run_times": {"this_property": ["Our DFT code, r²SCAN+rVV10 single point with density of states, 2 runs (18 atoms, 192 k-points, 1,350-point k-mesh for the density of states): 5.2 to 8.2 min each on 16 vCPUs.", "Of these, the runs added for the analysis of the shells (methods run: r²SCAN+rVV10) used 84 vCPU-minutes.", "Of these, the runs added for the analysis of the Fermi level (methods run: r²SCAN+rVV10) used 2.2 vCPU-hours.", "A calculation may also rest on runs that weren't added for it."]}}